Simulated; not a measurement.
{"material": "amorphous Al₂Hf₂O₇ on monolayer MoS₂", "family": "amorphous insulators on monolayer channels", "design": {"channel": "MoS2", "host": "Hf", "guest": "Al", "share": 0.5, "nitrogen": 0}, "what": "one cell of amorphous Al₂Hf₂O₇", "formula": "Al20Hf20O70", "method": "Quenched from the melt with the learned potential PET-MAD, which also gave the vibrations, and relaxed with its cell in r²SCAN (our DFT code). The gap with vibrations is from one snapshot, so its difference from the gap at rest is noisy. A gap is at Γ. It passes over one filled level for every 20 anions, and up to as many empty ones that are spread over fewer than ten atoms. The optical permittivity is from r²SCAN in VASP.", "check_against_measurements": {"summary": "This method failed its check, against 20 barriers for holes by photoemission on MoS₂ and WS₂ of one or more layers. A change of insulator was 1.31 eV off (root mean square), where 0.5 was allowed and predicting no change gives 1.28. The values were 1.0 eV off, and the worst, one each of TiO₂ and ZnO, 2.5 eV. Three changes of channel on silica were 0.95 eV off, against 0.57. Six conduction edges by internal photoemission were from 0.4 eV too low to 1.4 eV too high. These figures are from before hydrogen was tethered to the anions in the melt. The channel's gap, which the barrier for electrons subtracts, is unchecked, as are the density, the permittivity and the bonds.", "properties": {}}, "caveats": ["By our own rule, a cell is partly crystallised if its cations' strongest Bragg peak is over half a perfect crystal's. Glassy ones have 0.15 to 0.4 of it, and some lie between.", "The hybrid's gaps of these glasses can miss those of real films by about 2 eV either way. Silica's is 9.9 eV against a measured 8.9 (Afanas'ev and Stesmans, 2000)."], "quench_ps": 14.1, "partly_crystallised": false, "density_g_cm3": 6.519, "optical_permittivity_zz": 3.505, "gap_ev": {"r2scan": 4.576, "hse06": 5.682, "dielectric_dependent_pbe0": 6.777, "dielectric_dependent_pbe0_with_vibrations": 6.421}, "cations": {"Al": {"anions_around": 4.6, "median_bond_angstrom": 1.815}, "Hf": {"anions_around": 6.35, "median_bond_angstrom": 2.115}}, "largest_force_left_ev_angstrom": 0.037, "structure_from_learned_potential": {"lattice_angstrom": [[11.036, 0.0, 0.0], [0.0, 11.036, 0.0], [0.0, 0.0, 11.036]], "sites_fractional": [["O", 0.7897, 0.9467, 0.4984], ["Al", 0.3722, 0.7239, 0.5719], ["O", 0.2837, 0.335, 0.6188], ["O", 0.3366, 0.0186, 0.5302], ["Al", 0.2966, 0.623, 0.3281], ["O", 0.9451, 0.7298, 0.4092], ["Al", 0.583, 0.5621, 0.7126], ["O", 0.4333, 0.1219, 0.056], ["O", 0.0839, 0.3638, 0.706], ["Hf", 0.9941, 0.028, 0.1687], ["O", 0.9115, 0.0365, 0.7267], ["Hf", 0.6039, 0.2804, 0.703], ["O", 0.1834, 0.1286, 0.6639], ["Hf", 0.0822, 0.4741, 0.867], ["O", 0.6727, 0.5755, 0.8419], ["O", 0.9952, 0.4626, 0.0376], ["O", 0.8074, 0.8471, 0.8854], ["Hf", 0.6558, 0.6734, 0.2526], ["Al", 0.1458, 0.2095, 0.0468], ["O", 0.6423, 0.5259, 0.136], ["O", 0.1946, 0.1858, 0.3542], ["Al", 0.4669, 0.8825, 0.3595], ["Al", 0.6426, 0.6008, 0.9941], ["O", 0.2747, 0.8251, 0.0951], ["Hf", 0.4953, 0.4377, 0.2058], ["O", 0.7088, 0.1944, 0.3859], ["O", 0.7717, 0.0671, 0.9598], ["O", 0.0441, 0.6704, 0.8848], ["Al", 0.4082, 0.3718, 0.8994], ["Hf", 0.524, 0.0131, 0.5763], ["O", 0.126, 0.2824, 0.9061], ["O", 0.5321, 0.2435, 0.2188], ["Hf", 0.1329, 0.8335, 0.9605], ["O", 0.5908, 0.4076, 0.3654], ["O", 0.6141, 0.7487, 0.0745], ["Hf", 0.6271, 0.2075, 0.0495], ["O", 0.4406, 0.6431, 0.6976], ["Hf", 0.4257, 0.0728, 0.8875], ["O", 0.7643, 0.3105, 0.0771], ["Hf", 0.7262, 0.0139, 0.3166], ["O", 0.0108, 0.5247, 0.551], ["Al", 0.687, 0.483, 0.4637], ["Hf", 0.2903, 0.1876, 0.5064], ["O", 0.089, 0.8973, 0.2693], ["O", 0.6268, 0.4537, 0.6033], ["O", 0.4956, 0.2095, 0.55], ["O", 0.775, 0.3056, 0.7271], ["Hf", 0.3518, 0.1501, 0.2098], ["Hf", 0.1901, 0.4805, 0.5712], ["O", 0.4917, 0.6214, 0.2818], ["O", 0.3188, 0.483, 0.2494], ["O", 0.5308, 0.9248, 0.9531], ["O", 0.6495, 0.0517, 0.1539], ["Al", 0.345, 0.6086, 0.8277], ["O", 0.8363, 0.91, 0.1818], ["O", 0.1846, 0.0685, 0.1264], ["O", 0.1858, 0.5888, 0.7239], ["O", 0.4703, 0.6183, 0.9511], ["O", 0.3135, 0.595, 0.4891], ["O", 0.0037, 0.9692, 0.9866], ["O", 0.1293, 0.6315, 0.3061], ["O", 0.37, 0.9828, 0.2695], ["O", 0.3288, 0.7814, 0.3305], ["Al", 0.913, 0.3384, 0.116], ["O", 0.9056, 0.207, 0.5371], ["O", 0.2964, 0.7516, 0.8811], ["Al", 0.5538, 0.2465, 0.3868], ["Hf", 0.8327, 0.6711, 0.8109], ["Al", 0.0187, 0.747, 0.2645], ["O", 0.5738, 0.1938, 0.8662], ["O", 0.9181, 0.5019, 0.7823], ["O", 0.1396, 0.4155, 0.4029], ["O", 0.7201, 0.634, 0.4221], ["O", 0.3433, 0.2352, 0.8367], ["O", 0.0388, 0.742, 0.0998], ["Al", 0.8261, 0.0792, 0.6064], ["Hf", 0.9831, 0.5199, 0.3684], ["Al", 0.0993, 0.7297, 0.7103], ["Hf", 0.4302, 0.7857, 0.0069], ["O", 0.4828, 0.8299, 0.5157], ["O", 0.2607, 0.9931, 0.8888], ["O", 0.2799, 0.4741, 0.8926], ["O", 0.432, 0.9739, 0.7301], ["O", 0.9313, 0.3596, 0.2755], ["O", 0.9955, 0.2031, 0.0969], ["O", 0.7139, 0.6866, 0.6602], ["O", 0.233, 0.794, 0.6179], ["O", 0.4932, 0.365, 0.0331], ["Al", 0.2008, 0.2568, 0.7592], ["Al", 0.246, 0.8879, 0.239], ["Al", 0.8862, 0.9916, 0.8706], ["Hf", 0.244, 0.961, 0.7037], ["O", 0.6163, 0.8453, 0.2971], ["O", 0.6692, 0.0973, 0.6484], ["O", 0.8947, 0.1062, 0.3015], ["O", 0.832, 0.4142, 0.4661], ["O", 0.1, 0.8728, 0.782], ["O", 0.8962, 0.6138, 0.2265], ["Al", 0.943, 0.6154, 0.0714], ["Al", 0.862, 0.2497, 0.3832], ["O", 0.3829, 0.2806, 0.3619], ["O", 0.5506, 0.0318, 0.3965], ["Al", 0.2345, 0.3473, 0.2957], ["Hf", 0.9092, 0.376, 0.6381], ["Hf", 0.7103, 0.9157, 0.0374], ["Hf", 0.8214, 0.7655, 0.5308], ["O", 0.2435, 0.2929, 0.1432], ["O", 0.9436, 0.7377, 0.6639], ["O", 0.5022, 0.4203, 0.7805], ["O", 0.8091, 0.6363, 0.9956]]}, "structure_after_r2scan": {"lattice_angstrom": [[10.633, -0.107, -0.036], [-0.107, 11.096, 0.161], [-0.036, 0.161, 11.294]], "sites_fractional": [["O", 0.7933, 0.947, 0.5016], ["Al", 0.3739, 0.7247, 0.5767], ["O", 0.2823, 0.3332, 0.6177], ["O", 0.3259, 0.0195, 0.5327], ["Al", 0.3098, 0.6178, 0.3291], ["O", 0.9401, 0.7319, 0.402], ["Al", 0.5902, 0.5589, 0.7106], ["O", 0.4367, 0.1205, 0.0542], ["O", 0.0779, 0.3664, 0.7042], ["Hf", 0.9968, 0.0303, 0.167], ["O", 0.9166, 0.0397, 0.728], ["Hf", 0.6058, 0.2749, 0.7035], ["O", 0.1764, 0.1292, 0.6694], ["Hf", 0.0759, 0.474, 0.8634], ["O", 0.6693, 0.5797, 0.8447], ["O", 0.9979, 0.4655, 0.0382], ["O", 0.8041, 0.852, 0.8854], ["Hf", 0.6603, 0.6736, 0.2531], ["Al", 0.1437, 0.2169, 0.0431], ["O", 0.6441, 0.5284, 0.1395], ["O", 0.1662, 0.1931, 0.3649], ["Al", 0.4682, 0.8851, 0.3635], ["Al", 0.6423, 0.5995, 0.996], ["O", 0.2791, 0.828, 0.0951], ["Hf", 0.4941, 0.4324, 0.2014], ["O", 0.7134, 0.1932, 0.3798], ["O", 0.7737, 0.0713, 0.9608], ["O", 0.0407, 0.6705, 0.881], ["Al", 0.4116, 0.3698, 0.8952], ["Hf", 0.5217, 0.0159, 0.5754], ["O", 0.1176, 0.2846, 0.9026], ["O", 0.5342, 0.2435, 0.2154], ["Hf", 0.1309, 0.8365, 0.9586], ["O", 0.5811, 0.4021, 0.3676], ["O", 0.6169, 0.7499, 0.0786], ["Hf", 0.6306, 0.2062, 0.0479], ["O", 0.443, 0.6413, 0.7001], ["Hf", 0.4251, 0.0725, 0.889], ["O", 0.7631, 0.3189, 0.0798], ["Hf", 0.7296, 0.0145, 0.3178], ["O", 0.0092, 0.5331, 0.5476], ["Al", 0.6836, 0.4767, 0.4604], ["Hf", 0.2768, 0.1878, 0.5074], ["O", 0.0912, 0.8959, 0.2632], ["O", 0.649, 0.4502, 0.6081], ["O", 0.4948, 0.2084, 0.5483], ["O", 0.7825, 0.2939, 0.7349], ["Hf", 0.3514, 0.1483, 0.2029], ["Hf", 0.1917, 0.483, 0.5743], ["O", 0.4873, 0.6169, 0.2756], ["O", 0.3164, 0.4738, 0.2586], ["O", 0.5318, 0.9265, 0.9559], ["O", 0.6555, 0.0509, 0.1547], ["Al", 0.346, 0.6098, 0.8294], ["O", 0.841, 0.9056, 0.1845], ["O", 0.1861, 0.0753, 0.1181], ["O", 0.1852, 0.5884, 0.7255], ["O", 0.4697, 0.6161, 0.9566], ["O", 0.3193, 0.5991, 0.4913], ["O", 0.0033, 0.9711, 0.9868], ["O", 0.1325, 0.635, 0.3018], ["O", 0.3644, 0.985, 0.2744], ["O", 0.3367, 0.7782, 0.3314], ["Al", 0.9166, 0.3422, 0.12], ["O", 0.9086, 0.2103, 0.5368], ["O", 0.2967, 0.7502, 0.8825], ["Al", 0.552, 0.2381, 0.3838], ["Hf", 0.8325, 0.6769, 0.8109], ["Al", 0.0132, 0.7489, 0.2587], ["O", 0.5763, 0.1951, 0.8664], ["O", 0.9111, 0.5058, 0.7758], ["O", 0.1432, 0.4202, 0.4111], ["O", 0.7136, 0.6291, 0.4231], ["O", 0.339, 0.2346, 0.8389], ["O", 0.0396, 0.7414, 0.0973], ["Al", 0.8328, 0.0781, 0.6053], ["Hf", 0.9852, 0.5233, 0.3689], ["Al", 0.101, 0.7292, 0.7151], ["Hf", 0.4319, 0.7828, 0.0077], ["O", 0.484, 0.8348, 0.5194], ["O", 0.2568, 0.9893, 0.8885], ["O", 0.2809, 0.4712, 0.8885], ["O", 0.4331, 0.9842, 0.7315], ["O", 0.9441, 0.3606, 0.2741], ["O", 0.9906, 0.2054, 0.096], ["O", 0.71, 0.6836, 0.6581], ["O", 0.2349, 0.7952, 0.6248], ["O", 0.4942, 0.3642, 0.0295], ["Al", 0.1944, 0.2576, 0.7578], ["Al", 0.2507, 0.877, 0.2388], ["Al", 0.8861, 0.9973, 0.8694], ["Hf", 0.2394, 0.9634, 0.7044], ["O", 0.6189, 0.8432, 0.3035], ["O", 0.6723, 0.0968, 0.6474], ["O", 0.9029, 0.1048, 0.3024], ["O", 0.8334, 0.4104, 0.456], ["O", 0.0946, 0.8706, 0.7834], ["O", 0.8892, 0.6147, 0.2242], ["Al", 0.9438, 0.6135, 0.0726], ["Al", 0.8734, 0.2481, 0.3823], ["O", 0.3779, 0.2588, 0.3583], ["O", 0.5504, 0.0344, 0.397], ["Al", 0.2222, 0.3399, 0.2998], ["Hf", 0.8998, 0.3822, 0.6343], ["Hf", 0.7144, 0.9169, 0.0397], ["Hf", 0.8202, 0.7638, 0.5284], ["O", 0.2395, 0.2943, 0.1474], ["O", 0.9443, 0.7405, 0.6595], ["O", 0.507, 0.4168, 0.7753], ["O", 0.8102, 0.6379, 0.9925]]}, "run_times": ["r²SCAN and HSE06 on the channel in our DFT code, 2 runs (3 to 12 atoms): 8 to 30 s each on 16 vCPUs (AMD EPYC, Intel Xeon).", "melt, quench and vibrations of the glass with PET-MAD, 6 runs (110 atoms): 1,183 to 3,055 s each on 4 vCPUs (AMD EPYC, Intel Xeon).", "r²SCAN relaxation of the glass in our DFT code, 6 runs (110 atoms): 103 to 421 s each on 16 vCPUs (AMD EPYC, Intel Xeon).", "levels of the glass in our DFT code, once with HSE06 and twice with dielectric-dependent PBE0, 6 runs (110 atoms): 289 to 497 s each on 16 vCPUs (AMD EPYC).", "melt and quench of the film with PET-MAD, 16 runs (133 atoms): 1,150 to 2,644 s each on 4 vCPUs (AMD EPYC, Intel Xeon).", "relaxation of the sheet on the film with PET-MAD and D3, 16 runs (169 atoms): 269 to 745 s each on 4 vCPUs (AMD EPYC, Intel Xeon).", "r²SCAN+rVV10 relaxation of the stack in our DFT code, 16 runs (169 atoms): 70 to 185 s each on 16 vCPUs (AMD EPYC, Intel Xeon)."]}